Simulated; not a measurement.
{"formula": "YbMgSi", "space_group": "Pnma", "property": "Bader charges", "method": {"name": "r²SCAN, with Bader's analysis of the density", "program": "our DFT code", "known_error": "In our tests on over 100 crystals, our DFT code's and VASP's mean charges of an element differed by 0.01 e in the median, and by about 0.3 e at most, in perchlorates, where our DFT code's match a calculation with all the electrons."}, "notes": ["A Bader charge is not an oxidation state: in a salt it's usually smaller, and in an alloy it also counts how the atoms share the space.", "Our own script averages the atoms' charges, and gives any maximum of the density on a bond between two like atoms of a non-metal or metalloid to those atoms.", "Electrons between the atoms, as in an electride, count as an atom's unless the density has a maximum there.", "The values leave out spin–orbit coupling.", "The remaining notes are on the crystal's structure and ground state.", "A real form can lie above another if it is made at high pressure or temperature. DFT can also misrank two forms, as r²SCAN puts rutile above anatase, and hcp Co above bcc.", "r²SCAN binds trivalent Yb too weakly, by about 0.6 eV for each Yb atom beyond its usual error, and divalent YbCl₂ by 0.4, in our tests against measurement. It also puts Yb's filled 4f levels too high, which narrows the gap of a compound of divalent Yb or closes it."], "caution": "The crystal's structure or ground state is in some doubt; see the notes after the results.", "values": {"mean_charges_e": {"Yb": 1.28, "Mg": 1.48, "Si": -2.76}, "mean_basin_volumes_Å3": {"Yb": 18.2, "Mg": 7.2, "Si": 40.0}}, "structure": {"cell": {"a": 7.237, "b": 4.336, "c": 8.324}, "sites": [["Yb", "4c", 0.0228, 0.25, 0.1814], ["Mg", "4c", 0.1449, 0.25, 0.5624], ["Si", "4c", 0.2626, 0.25, 0.8838]], "relaxed_in": "r²SCAN", "starting_structure": "a calculated one from the Materials Project"}, "ground_state": {"method": "r²SCAN", "program": "our DFT code", "energy_above_hull_meV_per_atom": 13, "magnetic_order": "none"}, "notes_on_the_results": {"notes": ["The remaining notes are on the crystal's structure and ground state.", "The crystal lies 13 meV per atom above another structure of this formula, one built by analogy in space group P-62m.", "Spin–orbit coupling takes the ground state's density of states at the Fermi level from 0.74 to 4.58 per eV per atom. So large a change may come from a sharp peak, and is then unreliable."]}, "run_times": {"this_property": ["Our DFT code, r²SCAN single point with Bader charges (12 atoms, 320 k-points): 46 s on 4 vCPUs (AMD EPYC)."]}}